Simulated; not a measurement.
{"formula": "LiYW2O8", "space_group": "P2/c", "property": "Raman spectrum", "method": {"name": "harmonic modes at Γ, from force constants, Born charges and Raman tensors by perturbation theory in r²SCAN, with Placzek's formula for a powder's areas at 532 nm and 300 K, off resonance", "program": "The DFT code, with our own scripts for the modes, their symmetries and their areas", "known_error": "In our tests on 40 insulators, half of 110 measured Raman lines were met within 1.4%, and nine in ten within 7%; the line of largest area was the one that is measured strongest in 8 of 10 crystals (whose spectra we took from memory), and no efficiency was set against a measured one."}, "notes": ["Strongest means of largest area. Widths aren't calculated, and a narrow line may stand taller.", "Only a few kinds of bond are examined in naming a mode's motion, so it may also stretch others.", "The values leave out spin–orbit coupling.", "The remaining notes are on the crystal's structure and ground state.", "In a wide-gap oxide of Ti, V, Nb, Ta, Mo or W, the gap in r²SCAN is typically 0 to 15% below the measured edge of absorption, by our tests."], "structure": {"cell": {"a": 4.973, "b": 5.891, "c": 10.895, "beta": 113.89}, "sites": [["Li", "2e", 0, 0.2466, 0.25], ["Y", "2f", 0.5, 0.8113, 0.25], ["W", "4g", 0.266, 0.3204, 0.018], ["O", "4g", 0.1489, 0.3923, 0.5954], ["O", "4g", 0.2256, 0.1309, 0.1363], ["O", "4g", 0.2861, 0.1334, 0.893], ["O", "4g", 0.3515, 0.4132, 0.387]], "relaxed_in": "r²SCAN", "starting_structure": "a calculated one from the Materials Project"}, "values": {"lines_allowed_by_symmetry": 36, "strongest_line_cm-1": 919, "strongest_line_percent_of_area": 28, "strongest_line_efficiency_1e-9_per_cm_per_sr": 370, "total_efficiency_1e-9_per_cm_per_sr": 1300, "lines": [{"frequency_cm-1": 77, "symmetry": "Bg", "area_percent_of_strongest": 12, "kinetic_energy_and_motion": "W 60%, Y 25%; turns W₂O₈ groups"}, {"frequency_cm-1": 92, "symmetry": "Ag", "area_percent_of_strongest": 25, "kinetic_energy_and_motion": "W 48%, Y 41%"}, {"frequency_cm-1": 109, "symmetry": "Ag", "area_percent_of_strongest": 4, "kinetic_energy_and_motion": "W 67%, Y 18%"}, {"frequency_cm-1": 131, "symmetry": "Bg", "area_percent_of_strongest": "<1", "kinetic_energy_and_motion": "Y 36%, O 34%, W 29%"}, {"frequency_cm-1": 140, "symmetry": "Bg", "area_percent_of_strongest": "<1", "kinetic_energy_and_motion": "W 71%, O 27%; turns W₂O₈ groups"}, {"frequency_cm-1": 149, "symmetry": "Ag", "area_percent_of_strongest": 1, "kinetic_energy_and_motion": "O 68%, Li 24%"}, {"frequency_cm-1": 154, "symmetry": "Bg", "area_percent_of_strongest": "<1", "kinetic_energy_and_motion": "O 55%, Y 26%, W 19%"}, {"frequency_cm-1": 161, "symmetry": "Ag", "area_percent_of_strongest": 2, "kinetic_energy_and_motion": "W 55%, O 25%, Y 18%; turns W₂O₈ groups"}, {"frequency_cm-1": 206, "symmetry": "Bg", "area_percent_of_strongest": 1, "kinetic_energy_and_motion": "O 36%, Y 33%, W 29%"}, {"frequency_cm-1": 213, "symmetry": "Bg", "area_percent_of_strongest": 2, "kinetic_energy_and_motion": "Y 40%, O 40%"}, {"frequency_cm-1": 217, "symmetry": "Ag", "area_percent_of_strongest": 16, "kinetic_energy_and_motion": "O 53%, Li 22%, W 19%"}, {"frequency_cm-1": 233, "symmetry": "Ag", "area_percent_of_strongest": 1, "kinetic_energy_and_motion": "W 64%, O 30%; bends W₂O₈ groups"}, {"frequency_cm-1": 236, "symmetry": "Bg", "area_percent_of_strongest": "<1", "kinetic_energy_and_motion": "O 45%, W 34%"}, {"frequency_cm-1": 254, "symmetry": "Ag", "area_percent_of_strongest": 11, "kinetic_energy_and_motion": "O 51%, Li 43%"}, {"frequency_cm-1": 279, "symmetry": "Bg", "area_percent_of_strongest": 2, "kinetic_energy_and_motion": "O 92%; bends W₂O₈ groups"}, {"frequency_cm-1": 284, "symmetry": "Ag", "area_percent_of_strongest": 5, "kinetic_energy_and_motion": "O 88%"}, {"frequency_cm-1": 305, "symmetry": "Bg", "area_percent_of_strongest": 1, "kinetic_energy_and_motion": "O 88%; bends W₂O₈ groups"}, {"frequency_cm-1": 323, "symmetry": "Ag", "area_percent_of_strongest": 26, "kinetic_energy_and_motion": "O 96%; bends W₂O₈ groups"}, {"frequency_cm-1": 330, "symmetry": "Bg", "area_percent_of_strongest": 2, "kinetic_energy_and_motion": "Li 62%, O 33%"}, {"frequency_cm-1": 341, "symmetry": "Bg", "area_percent_of_strongest": 1, "kinetic_energy_and_motion": "Li 73%, O 23%"}, {"frequency_cm-1": 352, "symmetry": "Bg", "area_percent_of_strongest": 6, "kinetic_energy_and_motion": "O 72%; bends W₂O₈ groups"}, {"frequency_cm-1": 368, "symmetry": "Ag", "area_percent_of_strongest": 2, "kinetic_energy_and_motion": "O 94%; bends W₂O₈ groups"}, {"frequency_cm-1": 424, "symmetry": "Ag", "area_percent_of_strongest": 21, "kinetic_energy_and_motion": "O 95%; bends W₂O₈ groups"}, {"frequency_cm-1": 443, "symmetry": "Bg", "area_percent_of_strongest": 3, "kinetic_energy_and_motion": "O 69%, Li 17%; bends W₂O₈ groups"}, {"frequency_cm-1": 482, "symmetry": "Bg", "area_percent_of_strongest": 3, "kinetic_energy_and_motion": "O 96%; bends W₂O₈ groups"}, {"frequency_cm-1": 484, "symmetry": "Ag", "area_percent_of_strongest": 10, "kinetic_energy_and_motion": "O 99%; bends W₂O₈ groups"}, {"frequency_cm-1": 550, "symmetry": "Bg", "area_percent_of_strongest": 2, "kinetic_energy_and_motion": "O 100%; stretches W–O antisymmetrically"}, {"frequency_cm-1": 553, "symmetry": "Ag", "area_percent_of_strongest": 11, "kinetic_energy_and_motion": "O 100%; stretches W–O antisymmetrically"}, {"frequency_cm-1": 693, "symmetry": "Bg", "area_percent_of_strongest": 15, "kinetic_energy_and_motion": "O 96%; stretches W–O symmetrically"}, {"frequency_cm-1": 694, "symmetry": "Ag", "area_percent_of_strongest": 18, "kinetic_energy_and_motion": "O 98%; stretches W–O symmetrically"}, {"frequency_cm-1": 722, "symmetry": "Bg", "area_percent_of_strongest": 2, "kinetic_energy_and_motion": "O 94%; stretches W–O antisymmetrically"}, {"frequency_cm-1": 738, "symmetry": "Ag", "area_percent_of_strongest": 19, "kinetic_energy_and_motion": "O 94%; stretches W–O antisymmetrically"}, {"frequency_cm-1": 790, "symmetry": "Ag", "area_percent_of_strongest": 6, "kinetic_energy_and_motion": "O 90%; stretches W–O antisymmetrically"}, {"frequency_cm-1": 794, "symmetry": "Bg", "area_percent_of_strongest": 16, "kinetic_energy_and_motion": "O 90%; stretches W–O antisymmetrically"}, {"frequency_cm-1": 907, "symmetry": "Bg", "area_percent_of_strongest": 4, "kinetic_energy_and_motion": "O 96%; stretches W–O"}, {"frequency_cm-1": 919, "symmetry": "Ag", "area_percent_of_strongest": 100, "kinetic_energy_and_motion": "O 96%; stretches W–O"}], "optical_modes_by_where_symmetry_allows_them": {"Raman": "17Ag + 19Bg", "infrared": "16Au + 17Bu"}, "mean_electronic_permittivity": 4.04}, "ground_state": {"method": "r²SCAN", "program": "dft", "energy_above_hull_meV_per_atom": 0, "magnetic_order": "none"}, "notes_on_the_results": {"notes": ["In the vibration at 919 cm⁻¹, with the largest move of an atom taken as 0.1 Å, the first-order changes of length include +0.01 to +0.11 Å for W–O (1.78 to 2.08 Å long, and changing most at 1.78), −0.04 to −0.03 Å for Li–O (2.03 to 2.09 Å long, and changing most at 2.09) and −0.07 to −0.03 Å for Y–O (2.22 to 2.36 Å long, and changing most at 2.36).", "For the three strongest lines, the sites with at least 15% of the kinetic energy are: O2 (48%) and O3 (41%) in the Ag line at 919 cm⁻¹; O3 (30%), O2 (28%) and O4 (25%) in the Ag line at 323 cm⁻¹; W (48%) and Y (41%) in the Ag line at 92 cm⁻¹. An element's sites are numbered in the structure's order.", "A separate calculation of its harmonic spectrum, by frozen waves, found no imaginary mode at its own wavevectors."]}, "run_times": {"this_property": ["r²SCAN DFPT Γ-point phonons, permittivity and Born charges with their ground state (24 atoms, 36 k-points, further k-points of its own for the field's response): 82 s on 16 vCPUs (Intel Xeon).", "r²SCAN DFPT Raman tensors and χ⁽²⁾ with their ground state (24 atoms, 24 k-points, further k-points of its own for the field's response): 1.9 min on 16 vCPUs (Intel Xeon).", "Together these used 51 vCPU-minutes."]}}